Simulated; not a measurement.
{"material": "amorphous Co₆₅B₂₂Zr₁₃", "nominal_atomic_percent": {"B": 22.0, "Co": 65.0, "Zr": 13.0}, "how_its_cells_were_made": "The learned potential PET-OMat-S 1.0 cooled 4 melts of about 100 atoms (starting temperature 3000 to 3300 K) at 84 to 92 K/ps, with its pressure corrected to DFT's, to 45% of their starting temperature, and then to 300 K in a few ps. VASP, in r²SCAN at one k-point, with collinear spin from a ferromagnetic start, then relaxed each glass's atoms and volume at 0 K. So fast a quench leaves more disorder than a real glass has, and the composition may really crystallise or unmix.", "cell": "Number 4 of 4. One cell's values scatter about the glass's.", "atoms_in_the_cell": {"B": 22, "Co": 66, "Zr": 13}, "structure": {"method": "A learned potential's quench, relaxed in r²SCAN by VASP.", "cubic_cell_side_angstrom": 10.35, "positions_angstrom": {"B": [[1.05, 7.68, 0.78], [3.0, 1.32, 5.44], [7.19, 6.13, 8.4], [5.08, 2.07, 9.89], [2.88, 8.59, 4.22], [4.43, 5.72, 3.71], [0.53, 5.95, 1.08], [1.96, 4.46, 4.49], [1.24, 2.82, 0.91], [0.08, 6.64, 7.22], [5.99, 8.7, 5.18], [3.36, 3.05, 4.72], [0.64, 5.85, 4.11], [4.22, 3.8, 7.16], [4.18, 5.26, 0.47], [0.55, 9.83, 2.95], [8.43, 7.46, 3.26], [2.15, 9.61, 8.21], [6.45, 3.9, 2.15], [5.7, 0.7, 8.6], [2.76, 10.35, 0.71], [7.14, 9.37, 6.43]], "Co": [[5.51, 5.36, 7.47], [2.79, 9.7, 6.38], [8.93, 10.12, 6.53], [6.4, 7.56, 6.98], [5.68, 6.17, 9.8], [7.51, 7.75, 9.53], [6.51, 9.46, 0.7], [4.51, 7.69, 3.28], [6.85, 3.62, 5.98], [5.75, 2.89, 8.16], [7.09, 1.38, 7.16], [7.98, 3.07, 1.09], [5.93, 3.82, 0.19], [7.07, 1.4, 9.94], [1.58, 2.44, 4.17], [8.67, 1.95, 5.58], [1.75, 1.1, 1.97], [1.17, 2.81, 8.96], [1.45, 5.83, 5.95], [2.25, 3.28, 6.46], [7.73, 5.4, 0.16], [3.42, 6.49, 9.42], [5.69, 1.92, 1.82], [8.08, 8.68, 4.82], [8.08, 5.45, 6.76], [1.04, 6.42, 9.5], [9.2, 6.11, 8.85], [2.02, 7.67, 7.73], [9.36, 7.42, 0.64], [3.95, 1.57, 3.51], [3.84, 4.82, 5.39], [9.7, 0.16, 4.39], [9.81, 1.67, 0.21], [8.94, 9.19, 2.51], [0.44, 9.58, 1.01], [2.32, 8.79, 2.3], [6.43, 8.98, 3.06], [4.71, 7.92, 0.93], [7.3, 9.72, 8.41], [0.3, 7.27, 2.71], [2.64, 6.52, 1.39], [3.14, 2.1, 0.31], [7.71, 0.78, 1.95], [8.69, 7.77, 7.02], [2.76, 5.19, 7.73], [8.65, 9.9, 0.16], [2.09, 4.54, 0.15], [5.41, 5.59, 1.99], [5.35, 10.09, 6.71], [4.79, 2.28, 5.89], [3.96, 3.92, 9.28], [7.11, 7.3, 1.57], [0.98, 4.65, 2.57], [5.42, 3.68, 3.89], [1.97, 0.07, 4.17], [4.37, 10.05, 2.23], [2.53, 6.51, 3.81], [9.31, 6.55, 4.9], [2.45, 8.68, 10.06], [7.63, 3.11, 3.63], [0.45, 4.64, 7.9], [9.22, 0.97, 8.5], [10.09, 4.18, 0.31], [4.62, 0.21, 0.0], [4.38, 9.85, 4.6], [1.39, 0.58, 9.61]], "Zr": [[8.33, 3.51, 8.6], [8.8, 5.21, 2.47], [9.91, 4.04, 5.41], [4.69, 8.67, 8.68], [6.63, 6.22, 4.6], [3.92, 7.28, 6.0], [6.66, 0.82, 4.47], [9.89, 2.16, 2.75], [3.45, 1.43, 8.03], [0.77, 1.1, 6.6], [3.34, 3.82, 2.34], [0.69, 8.33, 5.34], [10.22, 8.78, 8.76]]}}, "density": {"method": "The volume that VASP's r²SCAN gave after the learned potential's quench.", "known_error": "Against 31 measured amorphous metals it was 3% high on average, and its root-mean-square error in a change was 9%.", "g_per_cm3": 7.96}}